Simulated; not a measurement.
{"formula": "TbPtAl", "space_group": "Pnma", "property": "optical response and colour of a metal", "method": {"name": "r²SCAN", "program": "our DFT code", "known_error": "In our tests on 21 metals, its reflectance near 633 nm missed the measured one by 4 percentage points in the median, but by 19 to 28 in copper, TiN and AuAl₂, and in an earlier test by 38 in VN."}, "notes": ["The spectrum is that of independent particles, without local fields or spin–orbit coupling. The free electrons' damping isn't calculated, but taken as 0.1 eV. The transitions between bands are smeared by 0.1 eV, and their lifetimes, which would smooth peaks and dips, are left out.", "A reflectance is a flat surface's at normal incidence, and the colour is that of its mirror reflection in daylight. They and ε are means over polarisations. The film is free-standing and has that mean ε, and the sunlight is AM1.5G. The sphere is far smaller than the wavelength, and a value for a range is a mean over photon energy.", "The 4f electrons of Tb are held in the core, so every transition from or to them is missing.", "The lowest plasmon is taken as the first energy at which ε₁ rises through zero with an ε₂ under 2, or under 5 if that zero is sharp. The strongest peak of energy loss can lie far higher. Over 8 eV ε₁ often grazes zero, so the plasmon can be many eV wide, and another zero could have counted. Its energy hasn't been tested against measurement.", "The remaining notes are on the crystal's structure and ground state.", "Tb is calculated as trivalent, with its 4f electrons held in the core, so their moment and levels are left out. Its PAW file is pslibrary's, regenerated with an added f projector that was set by agreement with VASP.", "The ground state's values with spin–orbit coupling are our DFT code's without it, plus the changes that VASP finds in r²SCAN, since our DFT code can't add it with our PAW files that hold 4f electrons in the core."], "caution": "The crystal's structure or ground state is in some doubt; see the notes after the results.", "values": {"unscreened_plasma_energy_of_free_electrons_eV": 3.53, "least_unscreened_plasma_energy_over_polarisations_eV": 2.82, "polarisation_of_plasmon_and_onset": "along b", "lowest_plasmon_eV": 15.17, "interband_onset_eV": null, "reflectance_percent": {"450 nm": 50, "550 nm": 49, "633 nm": 57, "650 nm": 57}, "permittivity_at_633_nm": {"ε1": -3.2, "ε2": 15}, "interband_ε2": {"0.5 eV": 45, "0.75 eV": 45, "1 eV": 43, "1.25 eV": 35, "1.5 eV": 25, "2 eV": 14, "3 eV": 11, "5 eV": 7.2}, "plasmonic_quality_−ε1/ε2_at_633_nm": 0.22, "colour_CIELAB": {"L*": 77, "a*": 5, "b*": 1, "C*": 5}, "sunlight_absorbed_by_an_opaque_piece_percent": 41, "daylight_through_a_10_nm_film_percent": 31, "width_of_hyperbolic_range_eV": 0.0, "absorption_of_a_small_sphere_in_water_um2_per_um3": {"400 to 700 nm": 20, "700 to 1350 nm": 4.9}, "mean_interband_ε2_from_800_to_2500_nm": 39}, "structure": {"cell": {"a": 6.913, "b": 4.421, "c": 7.718}, "sites": [["Tb", "4c", 0.03, 0.25, 0.181], ["Pt", "4c", 0.274, 0.25, 0.8836], ["Al", "4c", 0.1435, 0.25, 0.5643]], "relaxed_in": "r²SCAN", "starting_structure": "a calculated one from the Materials Project"}, "ground_state": {"method": "r²SCAN", "program": "our DFT code", "energy_above_hull_meV_per_atom": 0, "magnetic_order_without_4f_moments": "none"}, "notes_on_the_results": {"notes": ["The free electrons' plasma energy is 3.53 eV (3.8 along a, 3.9 along b and 2.8 along c). The plasmon is given for light polarised along b, where the crystal conducts best. That polarisation's ε₁ first rises through zero at 2.29 eV, but with an ε₂ of 8.4 that is too damped to count as a plasmon. The lowest zero that is sharp, or has little loss, is the plasmon at 15.17 eV.", "Up to 8 eV, the mean ε₂ of the transitions between bands has a local peak of 10 at 4.0 eV. For light polarised along b, the ε₂ of the transitions between bands is already over 1 at 0.3 eV, the lowest energy that is looked at, so no onset is given. A clear window, in which it stays under 1 just above the plasmon, is looked for only where the plasmon lies under 5 eV.", "At 633 nm, by axis, ε is −8.2 + 15i along a, −7.1 + 12i along b and 5.5 + 18i along c. Depending on the polarisation, it reflects 62% along a, 60% along b and 48% along c, a contrast of 14 points.", "The absorption of a small sphere of it in water has no strong, clear peak between 0.5 and 5 eV, but rises to 58 μm² per μm³ by 5 eV. The sphere's plasmon needs ε₁ near −3.5 and a small ε₂.", "From 1.44 eV to 5.32 eV, ε₁ is negative for one polarisation and positive for another, and that is the widest of several such stretches. But to count as hyperbolic it has to be larger in size than ε₂ in both, and no such range is 0.05 eV wide. Within that stretch it comes nearest at 2.20 eV, where ε is −6.0 + 12i along a, −1.7 + 8.2i along b and 8.0 + 20i along c.", "The remaining notes are on the crystal's structure and ground state.", "Learned potentials relaxed some other structures of this formula and put them higher, and DFT didn't calculate them, so one may still be lower."]}, "run_times": {"this_property": ["Our DFT code, r²SCAN single point with independent-particle optics (12 atoms, 240 k-points, 109 empty bands): 53 min on 4 vCPUs (AMD EPYC)."]}}